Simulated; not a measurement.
{"step": "CH2OH* → HCHO* + H*", "face": "β-Mo₂N(001)", "about": "Part of a network of reactions for the thermal atomic layer deposition of Mo2N on itself. The slab was cut from the crystal at rev-vdW-DF2's lattice (a = 4.244, c = 7.987 Å), and is 10.3 Å thick, with its lowest 67% of atoms held and Mo and N outermost. In rev-vdW-DF2 it had the lowest surface energy of 12 endings with the film's own formula, of 8 low-index faces that aren't polar, each in its smallest cell. In rev-vdW-DF2's tests of this slab with Cl, CO and an adatom, a finer k-mesh than the energies' moved an energy of adsorption by up to 0.03 eV (1.3%), a wider cell (where the site was the same) by 0.01 eV (0.4%), and more held layers by 0.01 eV (0.6%), where the percentages are of those energies' mean size. In rev-vdW-DF2 3.5% of the bulk crystal's phonon modes are imaginary, down to 125i cm⁻¹, so it may distort, though this slab didn't. By that functional's static energies this ending would take up more N wherever the film is stable, so a lone fragment here binds to a face that would probably be partly covered. Vibrations are taken on a rigid slab, so by the reduced mass the stretch of a bond to one of its N, other than H's, can be a quarter or more too low. The film is taken to be this form of the crystal, though it may grow in another, or be amorphous.", "method": "Plane-wave PAW DFT in our DFT code. rev-vdW-DF2 made the structures and vibrations, from starts that learned potentials proposed, and r²SCAN+rVV10, optB88-vdW and RPBE are single points on those structures. optB88-vdW is close kin to rev-vdW-DF2, so their agreement shows little, and RPBE has no dispersion, so it binds large fragments too weakly. A star marks what is adsorbed. Each fragment is alone in its cell on a clean face, where a film that grows is crowded and rough. Energies are electronic, with no zero-point energy unless they say so. The slab is Mo72N36, with its lowest 72 atoms held, in a cell of 1.08 nm² by 25 Å, with a dipole correction. Its k-mesh is 2×2 shifted for structures and 3×3 shifted for energies, which are extrapolated from a Gaussian smearing of 0.2 eV. Each energy had a search for lower electronic states. rev-vdW-DF2's also tested for a magnet, and the other methods have spin only where it found one. Wavenumbers are with the slab held still, so by the reduced mass the stretch of a bond to one of its atoms is too low, by up to about half where that atom is much the lighter. Reactants and products are each at their lowest found, and apart, from runs that aren't among those timed here. Atoms count as bonded within 1.22 times the sum of their covalent radii plus 0.1 Å, and hollows of different stacking aren't told apart.", "search": "The learned potential PET-MAD began 18 scans and 40 guesses with the bonds half made, and refined the lowest, which it also tried at 24 other places. Another learned potential climbed from 32 copies of the lowest tops. DFT tried 3 of the lowest paths, and a lower one may exist. Moves between sites and conformers are taken to be faster than the step. One calculator jumped between all these structures, which is the likely cause of any warning on its trajectory's energy.", "known_errors": ["Against 15 barriers of small molecules on Ru, Rh, Ir and NiAl, derived from measurements (three are those of functionals that match molecular beams, one of them RPBE), the mean absolute error was 0.41 eV (46% of the mean size) in rev-vdW-DF2, 0.50 (55%) in r²SCAN+rVV10, 0.35 (39%) in optB88-vdW and 0.16 (18%) in RPBE. On average rev-vdW-DF2 put the 7 from the gas 0.56 eV (77%) too low, the 5 splittings on the surface 0.29 eV (31%) too low and the 3 recombinations 0.28 eV (22%) too high. In rev-vdW-DF2, 29 differences between them of over 0.2 eV (0.87 on average) were 58% off, and 86% had the right sign. So rev-vdW-DF2 missed our pass mark (0.2 eV and 25%, with differences under 50% off and 85% right in sign). RPBE met it. Trends between faces are barely tested. No measured case had a halogen, a precursor or a large ligand, or was on Mo or a silicide.", "A random 162 steps were searched again on PET-MAD alone, about three times as hard and from another seed. In rev-vdW-DF2 its top was over 0.1 eV lower (about 14% of a typical barrier) in 24, and that much higher in 11. Only 10 of the lower ones were converged saddles that lead to the products, and those were at most 0.5 eV lower.", "As a test of the program alone, VASP made r²SCAN+rVV10 single points on the same structures for 1099 steps of smaller fragments without spin. Its barriers differed from our DFT code's by a mean 0.004 eV (0.6% of their mean size), and by at most 0.03."], "outcome": "The top is a saddle that was converged on DFT's forces, with a negative curvature along its mode. DFT relaxations from its two sides gave the structures before and after it. Those could stop at 0.05 eV/Å, so either may be a shelf and no true minimum.", "top_above_the_reactants_eV": {"rev-vdW-DF2": 0.6, "r²SCAN+rVV10": 0.69, "optB88-vdW": 0.66, "RPBE": 0.73, "range": "0.13 eV, 19% of their mean size (0.09 eV without RPBE)"}, "reaction_energy_eV": {"rev-vdW-DF2": -0.94, "r²SCAN+rVV10": -0.89, "optB88-vdW": -0.84, "RPBE": -0.62, "range": "0.32 eV, 39% of their mean size (0.10 eV without RPBE)", "signs": "agree"}, "rates": {"about": "By transition-state theory, at kT/h over the highest in free energy of the top and the two sides, with no tunnelling, diffusion or count of equivalent paths. Where two fragments meet, a constant is per site, and is to be multiplied by both coverages. The adsorbate's atoms vibrate harmonically on a rigid slab, with imaginary modes and those under 50 cm⁻¹ raised to that, which understates the entropy of what is loosely bound.", "°C": [200, 300, 400], "forward": {"rev-vdW-DF2_zero_point_change_to_the_top_eV": -0.2, "rev-vdW-DF2_prefactor_over_the_top_at_300_°C_per_s": "4.1e+12", "log10_rate_constant_per_s": {"rev-vdW-DF2": [8.4, 9.1, 9.7], "r²SCAN+rVV10": [7.4, 8.3, 9.0], "optB88-vdW": [7.7, 8.6, 9.3], "RPBE": [7.0, 8.0, 8.7], "range": [1.4, 1.1, 1.0], "range_without_RPBE": [1.0, 0.8, 0.7]}}, "backward": {"rev-vdW-DF2_zero_point_change_to_the_top_eV": 0.02, "rev-vdW-DF2_prefactor_over_the_top_at_300_°C_per_s": "1.3e+13", "log10_rate_constant_per_s": {"rev-vdW-DF2": [-3.5, -0.6, 1.5], "r²SCAN+rVV10": [-3.9, -0.9, 1.2], "optB88-vdW": [-3.0, -0.2, 1.8], "RPBE": [-1.5, 1.1, 2.9], "range": [2.4, 2.0, 1.7], "range_without_RPBE": [0.9, 0.7, 0.6]}}}, "in_rev-vdW-DF2": {"apart": {"CH2OH*": "C to 1 Mo; O to 1 Mo", "HCHO*": "C to 2 Mo; H to 1 Mo; O to 2 Mo", "H*": "H to 4 Mo"}, "along_the_path": {"before": {"eV_against_the_top_on_the_structures_mesh": -0.58, "parting_O4–H5_Å": 0.97, "bonded": "C to 1 Mo; O to 1 Mo"}, "top": {"eV_against_the_top_on_the_structures_mesh": 0.0, "parting_O4–H5_Å": 1.34, "bonded": "C to 1 Mo; O to 1 Mo; H to 1 Mo"}, "after": {"eV_against_the_top_on_the_structures_mesh": -0.83, "parting_O4–H5_Å": 2.44, "bonded": "C to 1 Mo; O to 1 Mo; H to 2 Mo"}}, "at_the_top": {"bonds_to_the_slab_Å": {"C1–Mo(s)": [2.2], "O4–Mo(s)": [2.13], "H5–Mo(s)": [2.12]}, "own_bonds_Å": {"C1–H2": 1.1, "C1–H3": 1.1, "C1–O4": 1.45}, "bader_charge_e": -0.76, "bader_charges_e": {"C1": 0.15, "H2": 0.0, "H3": 0.01, "O4": -0.99, "H5": 0.07}, "work_function_eV": {"clean": 4.15, "with_it": 4.29}, "d_band_centre_of_the_bonded_atoms_when_clean_eV": -0.28, "largest_move_of_a_slab_atom_Å": 0.14, "wavenumbers_cm-1": "1368i 172 202 257 384 470 619 647 833 958 1106 1143 1391 2927 2994", "structure_Å": "C1 0.00 0.00 1.77; H2 0.57 -0.73 2.37; H3 -0.09 0.95 2.32; O4 -1.34 -0.53 1.56; H5 -1.03 -1.65 0.88; Mo(s) 0.65 0.19 -0.32; Mo(s) -2.32 0.12 -0.22; Mo(s) -2.31 -2.81 -0.34"}}, "doubts": ["Some of these results are doubtful; see the notes after them."], "notes_on_the_results": {"doubts": ["CH2OH* had the program's warning on its electronic state: density in vacuum."]}, "run_times": ["a search for a fragment's poses with the learned potential PET-MAD (113 atoms): 406 s on 16 vCPUs (AMD EPYC).", "a search for a step's saddles with the learned potential PET-MAD (113 atoms): 1,428 s on 16 vCPUs (Intel Xeon).", "rev-vdW-DF2 search for a saddle and its ends in our DFT code, with the learned potential PET-MAD choosing the steps (113 atoms): 1,659 s on 16 vCPUs (AMD EPYC).", "rev-vdW-DF2 relaxation of a slab in our DFT code (108 atoms): 56 s on 16 vCPUs (AMD EPYC).", "rev-vdW-DF2 single point on a slab in our DFT code, with a search for lower electronic states, 3 runs (108 to 113 atoms): 35 to 935 s each on 16 vCPUs (AMD EPYC, Intel Xeon).", "r²SCAN+rVV10 single point on a slab in our DFT code, with a search for lower electronic states, 2 runs (108 to 113 atoms): 332 to 688 s each on 16 vCPUs (Intel Xeon).", "optB88-vdW single point on a slab in our DFT code, with a search for lower electronic states, 2 runs (108 to 113 atoms): 115 to 247 s each on 16 vCPUs (Intel Xeon).", "RPBE single point on a slab in our DFT code, with a search for lower electronic states, 2 runs (108 to 113 atoms): 173 to 180 s each on 16 vCPUs (Intel Xeon).", "searches for saddles and their ends with a learned potential, and not DFT (113 atoms): 20 s on one shared H100.", "rev-vdW-DF2 force constants of an adsorbate by finite differences in our DFT code (113 atoms): 791 s on 16 vCPUs (Intel Xeon)."]}